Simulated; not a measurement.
{"formula": "La2TiO5", "space_group": "Pnma", "property": "point defect", "of": {"defect": "F on O's site", "site": ["O", "4c", 0.4915, 0.25, 0.102]}, "method": {"name": "HSE06 supercell at one k-point, with the atoms held where r²SCAN left them after a search in PBEsol, and corrected for its size", "program": "VASP 6.6.1, with our DFT code for the band gap and the permittivities, and pydefect 0.10.1 for the correction", "known_error": "Twenty donors' levels were 0.13 eV from measured ones on average, but the eight deeper than 0.1 eV were 0.3 off and the worst 1.2."}, "notes": ["Only the nearest neighbours are listed, so longer bonds may be left out.", "In such a compound of Ti, HSE06's gap may be too wide as well as too narrow, and the levels' depths err with it.", "The remaining notes are on the crystal's structure and ground state.", "In a wide-gap oxide of Ti, V, Nb, Ta, Mo or W, the gap in r²SCAN is typically 0 to 15% below the measured edge of absorption, by our tests."], "caution": "Some of these results are doubtful; see the notes after them.", "structure": {"cell": {"a": 11.038, "b": 3.929, "c": 11.431}, "sites": [["La", "4c", 0.096, 0.25, 0.2157], ["La", "4c", 0.1364, 0.25, 0.5608], ["Ti", "4c", 0.1935, 0.25, 0.8722], ["O", "4c", 0.0385, 0.25, 0.8299], ["O", "4c", 0.2264, 0.25, 0.0337], ["O", "4c", 0.2618, 0.25, 0.3758], ["O", "4c", 0.2811, 0.25, 0.7298], ["O", "4c", 0.4915, 0.25, 0.102]], "relaxed_in": "r²SCAN", "starting_structure": "a measured one from the Crystallography Open Database"}, "values": {"host_band_gap_eV": 5.12, "stable_charges": null, "transition_levels": [{"charges": "+1/0", "above_valence_band_eV": null, "below_conduction_band_eV": null}]}, "ground_state": {"method": "r²SCAN", "program": "our DFT code", "energy_above_hull_meV_per_atom": 0, "magnetic_order": "none"}, "notes_on_the_results": {"notes": ["Charges from +1 to −1 were calculated, in a supercell of 96 atoms whose images lie 11.0 Å apart. There, at one mean-value k-point, away from Γ, VASP relaxed twelve defect structures with PBEsol, and then, with r²SCAN, the best at each charge that the defect held. A relaxation stops, often at its first step in the second functional, once it is predicted to gain under 4 meV more in the first or 8 meV in the second, and that gain is counted. One that runs out of steps may have up to 50 meV left. The size correction (after Kumagai and Oba) uses a static permittivity of 15 to 72 by axis. Of three sites it is on the one that is lowest at a charge of +1, by 0.27 and 0.36 eV in PBEsol. Its other charges were started only there, and on another site its levels may differ. Of the five sites that O has, only three were calculated.", "VASP then ran HSE06 on two of the defect's structures and on the perfect cell, with the atoms held. Those are the states that were stable in r²SCAN or might become so, and the hybrid hasn't tested any other charge. The valence-band top is the perfect cell's highest level, moved by r²SCAN's step from its k-point to the true top, and the gap of 5.1 eV is HSE06's by our DFT code.", "The study in r²SCAN has these doubts. An electron traps itself beside it by 0.85 eV, and in the perfect crystal by 0.76 eV, so the defect hardly binds it, and the energy and levels at a charge of 0 aren't counted. The hybrid ran only on its structures, so a level beside a charge of 0 isn't settled here either.", "As the Fermi level rises through the gap, the defect's charge seems to go from +1 to 0. (+1/0) isn't settled, and came out 4.34 eV above the valence-band top and 0.78 eV below the conduction-band bottom. No negative state was found to be stable in the gap (but no starting structure put a second electron into the first one's distortion).", "Counting from the valence-band top, the study from r²SCAN's energies, in the same gap, has (+1/0) at 4.28 eV. That study's energy at a charge of 0 isn't plain r²SCAN's, whose self-interaction tends to spread a carrier. The trapped electron's energy is taken from its orbital, as calculated in the same structure without that carrier. Not all of that study's levels are settled.", "At a charge of +1, it has 4 La at 2.52 to 2.61 Å and 4 O at 2.91 to 3.04 Å, where O had 4 La at 2.38 to 2.46 Å and 4 O at 2.99 to 3.05 Å. At a charge of 0, with one unpaired electron and 93% of the atoms' spin on one Ti, it has 4 La at 2.51 to 2.62 Å and 4 O at 2.87 to 3.03 Å, where O had 4 La at 2.38 to 2.46 Å and 4 O at 2.99 to 3.05 Å.", "At a charge of 0, HSE06 leaves a force of 0.7 eV/Å, net of any in the perfect cell, on an atom, so that state might gain up to some tenths of an eV by relaxing. With self-interaction taken out, the study in r²SCAN traps an electron 0.85 eV from the conduction-band bottom, at a charge of 0. Methods can differ by half an eV or more on such a carrier, even on one structure.", "At a charge of −1 the extra electrons spread widely from each of the search's usual starting structures that settled in PBEsol, whose conduction band lies too low. So four distorted starting structures were relaxed again at a k-point where that band lies 0.18 eV higher. None gave a settled structure with those electrons localised in the gap. A DX centre isn't ruled out."]}, "run_times": {"this_property": ["Our DFT code, r²SCAN single point (32 atoms, 20 k-points): 21 s on 4 vCPUs (AMD EPYC).", "Our DFT code, HSE06 single point with band energies (32 atoms, 12 k-points, bands at 2 k-points): 4.9 min on 16 vCPUs (AMD EPYC).", "Our DFT code, r²SCAN single point with band energies (32 atoms, 48 k-points, bands at 4 k-points): 12 s on 16 vCPUs (AMD EPYC).", "Our DFT code, r²SCAN DFPT Γ-point phonons, permittivity and Born charges with their ground state (32 atoms, 20 k-points, further k-points of its own for the field's response): 1.9 min on 16 vCPUs (AMD EPYC).", "pydefect, finite-size charge corrections, 16 runs: 2 to 6 s each on 4 vCPUs, summing to 68 s.", "Its runs, timed or not, include those on the perfect crystal, and the semilocal search for the defect's structures."]}}